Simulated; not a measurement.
{"series": "Hf0.5Zr0.5O2 with 2 X on cation sites and 2 uncompensated anion vacancies, in a cell of 32 formula units, stress-free", "what_changes": "the element X", "about": "These values are gathered from the members' own records, and the series may have further members that aren't given here. A pair of members is compared in the methods that have both. The methods disagree on it if two put it in opposite orders, each by more than any stated margin, and it's otherwise too close to tell if one is within that margin. Signs are counted likewise. A percentage is null where the mean size is within the margin. Agreement between methods doesn't show that they're right.", "quantities": [{"quantity": "the monoclinic (P2₁/c) phase's energy over the polar phase's, in meV per formula unit", "methods_and_checks": ["DFT, from structures that the learned potential PET-MAD proposed. Each semilocal functional has its own relaxations, and any other method is a single point on those of r²SCAN+rVV10. The nearest checks against measurements follow, for r²SCAN+rVV10. The tetragonal phase's energy over the monoclinic's at 0 K, against the heats of that change in hot HfO2 and ZrO2: 28% too high on 2 values (mark 30%); the change is 98% off. This missed our marks. Whether the dopants with which one lab found a high remanent polarisation (Y, La, Sr, Ba, Nd, Sm and Er) favour polar over monoclinic HfO2, at 6.25%, more than those with a low one (Al, Ga, In, Mg, Co and Ni): 42 of 42 pairs go the right way. This met our marks. The order within either group wasn't tested. Which way HfO2's phases move with more Y, Sr, Ba, Mg or Ce, against experiment: 5 of 6 go the right way. This met our marks. The wrong one is Mg's."], "members": [{"member": "Si", "note": "Its own record lists a doubt. The cell that is listed as the polar phase is strongly distorted, and lies 25% of the way to the tetragonal phase.", "r²SCAN": -39.4, "PBEsol": -39.6, "LDA": -29.8, "HSE06": -49.2}, {"member": "Ge", "r²SCAN+rVV10": -16.7, "r²SCAN": -31.6, "PBEsol": -33.1, "LDA": -24.8, "HSE06": -43.9}, {"member": "Sn", "r²SCAN+rVV10": -20.1, "r²SCAN": -33.1, "PBEsol": -34.5, "LDA": -24.6, "HSE06": -41.8}]}, {"quantity": "the tetragonal (P4₂/nmc) phase's energy over the polar phase's, in meV per formula unit", "methods_and_checks": ["DFT, from structures that the learned potential PET-MAD proposed. Each semilocal functional has its own relaxations, and any other method is a single point on those of r²SCAN+rVV10. The nearest checks against measurements follow, for r²SCAN+rVV10. The tetragonal phase's energy over the monoclinic's at 0 K, against the heats of that change in hot HfO2 and ZrO2: 28% too high on 2 values (mark 30%); the change is 98% off. This missed our marks. Whether the dopants with which one lab found a high remanent polarisation (Y, La, Sr, Ba, Nd, Sm and Er) favour polar over monoclinic HfO2, at 6.25%, more than those with a low one (Al, Ga, In, Mg, Co and Ni): 42 of 42 pairs go the right way. This met our marks. The order within either group wasn't tested. Which way HfO2's phases move with more Y, Sr, Ba, Mg or Ce, against experiment: 5 of 6 go the right way. This met our marks. The wrong one is Mg's."], "members": [{"member": "Si", "note": "Its own record lists a doubt. The cell that is listed as the polar phase is strongly distorted, and lies 25% of the way to the tetragonal phase. The cell that is listed as tetragonal is so only on average. It has distorted with the cell's own period, and only 58% of the Hf and Zr that could have eight bonds keep them. An undistorted tetragonal phase would lie higher.", "r²SCAN": -5.9, "PBEsol": -2.1, "LDA": -9.9, "HSE06": -5.4}, {"member": "Ge", "note": "Its own record lists a doubt. Of the Hf and Zr that could have eight bonds in the tetragonal cell, fewer keep them in r²SCAN (49%) than in r²SCAN+rVV10 (80%). So that cell has distorted there, and part of the difference between the functionals is one of structure.", "r²SCAN+rVV10": 6.4, "PBEsol": 9.5, "LDA": -4.6, "HSE06": 10.4}, {"member": "Sn", "r²SCAN+rVV10": 29.1, "r²SCAN": 31.0, "PBEsol": 26.4, "LDA": 17.2, "HSE06": 27.7}]}, {"quantity": "the polar phase's gap, in eV", "methods_and_checks": ["DFT, from structures that the learned potential PET-MAD proposed. Each semilocal functional has its own relaxations, and any other method is a single point on those of r²SCAN+rVV10. The gap counts a defect's level. The nearest checks against measurements follow. The HSE06 gap, against a film of Hf0.5Zr0.5O2: 6% too high on 1 value (mark 10%). This met our marks."], "members": [{"member": "Si", "note": "Its own record lists a doubt. The cell that is listed as the polar phase is strongly distorted, and lies 25% of the way to the tetragonal phase.", "r²SCAN+rVV10": 1.58, "r²SCAN": 1.59, "PBEsol": 1.29, "LDA": 1.22, "HSE06": 2.2}, {"member": "Ge", "r²SCAN+rVV10": 2.94, "r²SCAN": 3.06, "PBEsol": 2.61, "LDA": 2.41, "HSE06": 3.68}, {"member": "Sn", "r²SCAN+rVV10": 2.86, "r²SCAN": 2.86, "PBEsol": 2.44, "LDA": 2.44, "HSE06": 3.51}], "agreement": {"margin": 0.03, "all methods": {"on_each_member's_sign": {"agree": 3, "disagree": 0}, "on_each_pair's_order": {"agree": 2, "disagree": 0, "too_close_to_tell": 1}}, "r²SCAN against r²SCAN+rVV10": {"on_each_member's_sign": {"agree": 3, "disagree": 0}, "on_each_pair's_order": {"agree": 3, "disagree": 0}, "mean_difference": 0.0433, "mean_absolute_difference_as_percent_of_the_mean_size": 1.8, "mean_absolute_difference_in_changes_between_members_as_percent_of_their_mean_size": 8.8}, "PBEsol against r²SCAN+rVV10": {"on_each_member's_sign": {"agree": 3, "disagree": 0}, "on_each_pair's_order": {"agree": 3, "disagree": 0}, "mean_difference": -0.347, "mean_absolute_difference_as_percent_of_the_mean_size": 14.1, "mean_absolute_difference_in_changes_between_members_as_percent_of_their_mean_size": 9.6}, "LDA against r²SCAN+rVV10": {"on_each_member's_sign": {"agree": 3, "disagree": 0}, "on_each_pair's_order": {"agree": 2, "disagree": 0, "too_close_to_tell": 1}, "mean_difference": -0.437, "mean_absolute_difference_as_percent_of_the_mean_size": 17.8, "mean_absolute_difference_in_changes_between_members_as_percent_of_their_mean_size": 12.5}, "HSE06 against r²SCAN+rVV10": {"on_each_member's_sign": {"agree": 3, "disagree": 0}, "on_each_pair's_order": {"agree": 3, "disagree": 0}, "mean_difference": 0.67, "mean_absolute_difference_as_percent_of_the_mean_size": 27.2, "mean_absolute_difference_in_changes_between_members_as_percent_of_their_mean_size": 8.8}}}, {"quantity": "the barrier to uniform reversal by the tetragonal structure, in meV per formula unit", "methods_and_checks": ["DFT, from structures that the learned potential PET-MAD proposed. Each semilocal functional has its own relaxations, and any other method is a single point on those of r²SCAN+rVV10. A barrier is its top over the starting state, so it leaves out the larger climb from any lower structure on the way. Barriers have no measured values. The nearest checks against measurements follow, for r²SCAN+rVV10. The steepest slope of a uniform reversal's energy against its polarisation, on the route where it's least, against the coercive fields along c of (111) HfO2 films with Ce, Y or Zr: 7.7 times as large on 5 values (mark 50%). This missed our marks. Films switch by nuclei and moving walls."], "members": [{"member": "Si", "note": "Its own record lists a doubt. The cell that is listed as the polar phase is strongly distorted, and lies 25% of the way to the tetragonal phase.", "r²SCAN": 54.1, "PBEsol": 53.2, "LDA": 56.8, "HSE06": 54.5}, {"member": "Ge", "note": "No value, as the reversed state relaxed to a structure nearer to the tetragonal phase."}, {"member": "Sn", "r²SCAN+rVV10": 64.4, "r²SCAN": 61.3, "PBEsol": 62.3, "LDA": 63.1, "HSE06": 59.9}]}, {"quantity": "the barrier to uniform reversal across the cation planes, in meV per formula unit", "methods_and_checks": ["DFT, from structures that the learned potential PET-MAD proposed. Each semilocal functional has its own relaxations, and any other method is a single point on those of r²SCAN+rVV10. A barrier is its top over the starting state, so it leaves out the larger climb from any lower structure on the way. Barriers have no measured values. The nearest checks against measurements follow, for r²SCAN+rVV10. The steepest slope of a uniform reversal's energy against its polarisation, on the route where it's least, against the coercive fields along c of (111) HfO2 films with Ce, Y or Zr: 7.7 times as large on 5 values (mark 50%). This missed our marks. Films switch by nuclei and moving walls."], "members": [{"member": "Si", "note": "Its own record lists a doubt. The cell that is listed as the polar phase is strongly distorted, and lies 25% of the way to the tetragonal phase.", "r²SCAN": 199.3, "PBEsol": 184.2, "LDA": 181.3, "HSE06": 213.7}, {"member": "Ge", "r²SCAN+rVV10": 142.5, "r²SCAN": 152.9, "PBEsol": 140.8, "LDA": 135.4, "HSE06": 168.4}, {"member": "Sn", "r²SCAN+rVV10": 130.1, "r²SCAN": 142.3, "PBEsol": 130.4, "LDA": 125.9, "HSE06": 159.3}]}, {"quantity": "the barrier on the lowest free path found, in meV per formula unit", "methods_and_checks": ["DFT, from structures that the learned potential PET-MAD proposed. Each semilocal functional has its own relaxations, and any other method is a single point on those of r²SCAN+rVV10. A barrier is its top over the starting state, so it leaves out the larger climb from any lower structure on the way. On a free path the rows of atoms needn't reverse in step, so its barrier depends on the cell's size. The main method is r²SCAN+rVV10. The other methods have only the saddle that is highest in the main one. Barriers have no measured values. The nearest checks against measurements follow, for r²SCAN+rVV10. The steepest slope of a uniform reversal's energy against its polarisation, on the route where it's least, against the coercive fields along c of (111) HfO2 films with Ce, Y or Zr: 7.7 times as large on 5 values (mark 50%). This missed our marks. Films switch by nuclei and moving walls."], "members": [{"member": "Si", "note": "No value, for a reason that its own record gives."}, {"member": "Ge", "note": "Not every route had a reversed state to search towards. Its own record lists a doubt. In LDA no saddle was found near the free path's top, so it has no value there.", "r²SCAN+rVV10": 41.6, "r²SCAN": 47.2, "PBEsol": 41.4, "HSE06": 52.9}, {"member": "Sn", "r²SCAN+rVV10": 35.9, "r²SCAN": 42.0, "PBEsol": 35.6, "LDA": 32.7, "HSE06": 48.8}], "agreement": {"margin": 2.0, "all methods": {"on_each_member's_sign": {"agree": 2, "disagree": 0}, "on_each_pair's_order": {"agree": 1, "disagree": 0}}, "r²SCAN against r²SCAN+rVV10": {"on_each_member's_sign": {"agree": 2, "disagree": 0}, "on_each_pair's_order": {"agree": 1, "disagree": 0}, "mean_difference": 5.85, "mean_absolute_difference_as_percent_of_the_mean_size": 15.1, "mean_absolute_difference_in_changes_between_members_as_percent_of_their_mean_size": 8.8}, "PBEsol against r²SCAN+rVV10": {"on_each_member's_sign": {"agree": 2, "disagree": 0}, "on_each_pair's_order": {"agree": 1, "disagree": 0}, "mean_difference": -0.25, "mean_absolute_difference_as_percent_of_the_mean_size": 0.6, "mean_absolute_difference_in_changes_between_members_as_percent_of_their_mean_size": 1.8}, "HSE06 against r²SCAN+rVV10": {"on_each_member's_sign": {"agree": 2, "disagree": 0}, "on_each_pair's_order": {"agree": 1, "disagree": 0}, "mean_difference": 12.1, "mean_absolute_difference_as_percent_of_the_mean_size": 31.2, "mean_absolute_difference_in_changes_between_members_as_percent_of_their_mean_size": 28.1}}}, {"quantity": "the polarisation that reverses by the tetragonal structure, in μC/cm²", "methods_and_checks": ["DFT, from structures that the learned potential PET-MAD proposed. Each semilocal functional has its own relaxations, and any other method is a single point on those of r²SCAN+rVV10. The nearest checks against measurements follow, for r²SCAN+rVV10. The polarisation by the tetragonal route, against spontaneous ones inferred from Y-doped HfO2 films: 12% off on 3 values (mark 20%). This met our marks. That polarisation, against √3 times the remanent one of (111) HfO2 films with Ce, Y or Zr: 2.1 times as large on 5 values (mark 20%); the changes are 46% off; 2 of 2 go the right way. This missed our marks. A remanent value counts only the part of a film that is polar and switches."], "members": [{"member": "Si", "note": "Its own record lists a doubt. The cell that is listed as the polar phase is strongly distorted, and lies 25% of the way to the tetragonal phase.", "r²SCAN": 37.2, "PBEsol": 40.6, "LDA": 43.1}, {"member": "Ge", "note": "No value, as the reversed state relaxed to a structure nearer to the tetragonal phase."}, {"member": "Sn", "r²SCAN+rVV10": 44.0, "r²SCAN": 41.6, "PBEsol": 44.8, "LDA": 47.2}]}, {"quantity": "the polarisation that reverses across the cation planes, in μC/cm²", "methods_and_checks": ["DFT, from structures that the learned potential PET-MAD proposed. Each semilocal functional has its own relaxations, and any other method is a single point on those of r²SCAN+rVV10. The nearest checks against measurements follow, for r²SCAN+rVV10. The polarisation by the tetragonal route, against spontaneous ones inferred from Y-doped HfO2 films: 12% off on 3 values (mark 20%). This met our marks. That polarisation, against √3 times the remanent one of (111) HfO2 films with Ce, Y or Zr: 2.1 times as large on 5 values (mark 20%); the changes are 46% off; 2 of 2 go the right way. This missed our marks. A remanent value counts only the part of a film that is polar and switches."], "members": [{"member": "Si", "note": "Its own record lists a doubt. The cell that is listed as the polar phase is strongly distorted, and lies 25% of the way to the tetragonal phase.", "r²SCAN": 80.1, "PBEsol": 77.2, "LDA": 77.0}, {"member": "Ge", "r²SCAN+rVV10": 71.9, "r²SCAN": 73.6, "PBEsol": 70.6, "LDA": 70.1}, {"member": "Sn", "r²SCAN+rVV10": 66.2, "r²SCAN": 67.8, "PBEsol": 65.7, "LDA": 65.3}]}]}